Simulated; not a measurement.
{"property": "hyperfine couplings of a paramagnetic defect, as ESR and ENDOR would see them", "host": "orthorhombic Si₂N₂O", "formula": "Si2N2O", "defect": "O on a site of N next to a vacancy of N", "symbol": "O_N–v_N", "charge": 1, "spin_S": "1/2", "method": "Every coupling is calculated by DFT, and not measured, in the plane-wave PAW program VASP 6.6.1 (a patched build), with the tensors as in Szász, Hornos, Marsman and Gali (Phys. Rev. B 88, 075202). Each is under its method's name: the screened hybrid HSE06; DD-PBE0, an unscreened hybrid with a share of 1/ε∞ = 0.311 of exact exchange (with ε∞ from r²SCAN in our DFT code); the meta-GGA r²SCAN; or the GGA PBEsol. With less exact exchange a trapped carrier tends to spread further. The cell has 160 sites, on r²SCAN's lattice from our DFT code, with the Γ point alone, a cutoff of 400 eV and the PAW files N, O and Si_GW. The starting structure and the spin came from an earlier search over sites, shapes and spins, in r²SCAN and HSE06 in our DFT code. HSE06 relaxed it at that spin, aiming at forces under 0.05 eV/Å. Each method was then made self-consistent at that one structure and spin, from HSE06's orbitals. The contact term includes VASP's perturbative term for the core's polarisation at N and O, which VASP finds with a GGA's potential in every method. It leaves out the frozen core's polarisation at Si. The calculation is scalar-relativistic, with no spin–orbit coupling, and so has no g shift and no orbital term. It has no vibrations either. Nuclear spins, moments and abundances are from EasySpin's table, after Stone (IAEA INDC(NDS)-0658 and 0650).", "lab_check": "For nuclei other than transition-metal guests' own, the method passed its check against 73 measured couplings of 45 centres: HSE06's median error in a coupling's size was 7%, with 65 within 30%. DD-PBE0's was 7%, r²SCAN's 10% and PBEsol's 19%. HSE06's median error in 16 measured quadrupole couplings' sizes was 8%, and 58 of 71 centres had the point group of their source's model. Signs weren't checked, and many of the measured values were read from abstracts or from others' tables. Another 8 measured centres have no finished calculation.", "known_error": "In tests in HSE06 on a few centres, the largest coupling of the atom with the most spin changed by up to 7% in a cell twice as large (5 centres, in SiC, AlN, Si₃N₄ and HfO₂), by up to 3% with a higher cutoff and finer grids (9 centres), and by under 1% when relaxed further (10). In the first two of those tests, weaker couplings changed by up to 11% and 6%. All of those were at the Γ point. For five more centres in smaller cells of InGaZnO₄, In₂O₃ and ZnO, three of them at a mean-value point, the higher cutoff and finer grids changed none by over 4%. In narrower gaps the spin reaches further, and the errors are larger: for Se⁺ in Si, in PBEsol, 512 sites on a mesh changed the nearest Si's coupling by about 20%, and a weaker one by over a factor of two. Each PAW file was tested on a few small radicals or free ions, against all-electron X2C in PySCF in the same functional, with the coupling's operator by our own code. Each isotope below has VASP's error in a for the worst test with s-like spin, and for the worst with pure p or d spin, whose a comes from polarisation alone, where there was such a test. Those errors are percentages of the all-electron HSE06 value, and a positive one lies on the side away from zero. With p or d spin, much of r²SCAN's and PBEsol's difference from HSE06 in a is this error in the core's treatment, so b and the atoms' spins compare the functionals more fairly. The field gradients weren't tested in that way. Quadrupole couplings of B, Zn, Ga, Ge and In may be somewhat off. Searching 61 defects again, with three times the random moves, found a lower state at 7 of their 183 stable charges (4%).", "definitions": "Couplings are for H = S·A·I, with the state's whole spin S, and include the sign of the isotope's magnetic moment. The isotropic part a is the contact term. The axial part b is half of the dipolar principal value of largest size, so an axial tensor has a + 2b along its axis and a − b across it. At g = 2, 28.0 MHz splits a line by 1 mT. Vzz is the electric field gradient's principal value of largest size, and η is |Vxx − Vyy|/|Vzz|. In the methods other than HSE06, b and Vzz are from the principal values whose axes lie nearest to HSE06's. An atom's spin is the net spin, in electrons, of all the space that is nearer to it than to any other atom, so a vacancy's is shared among its neighbours. The parts by angular momentum are those within its PAW sphere, which misses much of a diffuse orbital and can take in some of a neighbour's. Places are in Å from the defect's middle. They and the axes are in the Cartesian frame of the primitive cell below. A small v is a vacancy.", "notes": ["In the search this charge was never the lowest, at any Fermi level in the gap, so it would be seen only out of equilibrium, as after light or irradiation."], "structure_in_HSE06": {"in_words": "One O lies on a 3-fold site of N, with 3 Si at 1.70 to 2.14 Å. A 3-fold site of N is empty, 2.92 Å from the O. A host's atom between the sites, with an empty site beside it, has sometimes just swung aside, with its bonds whole.", "atoms_as_element_x_y_z_spin": ["O -0.28 0.74 1.23 0.03", "Si 0.61 -0.77 -0.01 0.23", "Si -0.65 0.53 2.87 0.00", "Si -0.67 2.24 0.49 0.00", "Si -0.66 0.55 -1.85 0.16", "Si 0.76 -2.44 -1.94 0.28"]}, "spin_on_all_atoms_by_element": {"HSE06": {"N": 0.16, "O": 0.14, "Si": 0.7}, "DD-PBE0": {"N": 0.16, "O": 0.14, "Si": 0.71}, "r²SCAN": {"N": 0.17, "O": 0.14, "Si": 0.69}, "PBEsol": {"N": 0.18, "O": 0.14, "Si": 0.67}}, "isotopes": {"¹⁷O": {"I": "5/2", "γ/2π_MHz/T": -5.774, "Q_barn": -0.0256, "natural_abundance_percent": 0.038, "tests_on_radicals": {"with s-like spin": {"all_electron_a_in_HSE06_MHz": -275, "VASP's_error_percent": {"HSE06": 3, "r²SCAN": 15, "PBEsol": 6}}, "with pure p spin": {"all_electron_a_in_HSE06_MHz": -58.8, "VASP's_error_percent": {"HSE06": 5, "r²SCAN": 69, "PBEsol": 19}}, "VASP's_error_in_b_in_HSE06_percent": 2}}, "²⁹Si": {"I": "1/2", "γ/2π_MHz/T": -8.465, "natural_abundance_percent": 4.6832, "tests_on_radicals": {"with s-like spin": {"all_electron_a_in_HSE06_MHz": -416, "VASP's_error_percent": {"HSE06": 1, "r²SCAN": -5, "PBEsol": 2}}, "with pure p spin": {"all_electron_a_in_HSE06_MHz": -145, "VASP's_error_percent": {"HSE06": 3, "r²SCAN": -15, "PBEsol": 8}}, "VASP's_error_in_b_in_HSE06_percent": -1}}, "¹⁴N": {"I": "1", "γ/2π_MHz/T": 3.078, "Q_barn": 0.02044, "natural_abundance_percent": 99.632, "tests_on_radicals": {"with s-like spin": {"all_electron_a_in_HSE06_MHz": 127, "VASP's_error_percent": {"HSE06": 2, "r²SCAN": 13, "PBEsol": 5}}, "with pure p spin": {"all_electron_a_in_HSE06_MHz": 26.2, "VASP's_error_percent": {"HSE06": 6, "r²SCAN": 67, "PBEsol": 22}}, "VASP's_error_in_b_in_HSE06_percent": 3}}}, "about_the_shells": "No symmetry was imposed on the runs. The approximate point group has those of the crystal's operations that keep the nearby atoms within 0.07 Å (0.2 Å in a flexible network, if its bonds match), and the main spins and their couplings within 15%, in HSE06 or on a mesh if one was run. Spins and tensors are averaged over it, since the supercell and its k-point often have less symmetry than the defect. Where they split like nuclei by more than that, the group found is too low. A shell is the nuclei of one element that lie about as far from the defect's middle and whose principal values match within about 5% of the largest, by symmetry or by chance. Its values are their mean, and its place, neighbours and axis are those of one of them. Only the defect's own atoms, those with the most spin and the most strongly coupled are given, and none that lies nearly as close to the defect's image in the next cell. The values are for one frozen structure, whose spin can be gathered on fewer atoms than ESR finds. A real centre that hops or tunnels between like distortions shows their average, and one on another of the host's sites may differ.", "approximate_point_group": "C1", "shells": [{"nucleus": "¹⁷O", "count": 1, "role": "the defect's own", "place_Å": "-0.28 0.74 1.23", "from_the_nearest_atom_with_the_most_spin_Å": 4.61, "neighbours": "2 Si at 1.70 to 1.71 Å", "spin_on_each_atom": {"HSE06": 0.03, "DD-PBE0": 0.03, "r²SCAN": 0.03, "PBEsol": 0.03}, "spin_in_its_sphere_in_HSE06": {"s": 0.004, "p": 0.016}, "isotropic_a_MHz": {"HSE06": -31.7, "DD-PBE0": -32.3, "r²SCAN": -34.4, "PBEsol": -29.4}, "core's_part_of_a_in_HSE06_MHz": 2.25, "axial_b_MHz": {"HSE06": -3.61, "DD-PBE0": -3.65, "r²SCAN": -3.71, "PBEsol": -3.43}, "principal_values_in_HSE06_MHz": [-38.9, -28.3, -28.0], "axis_of_b_in_HSE06": "-0.04 0.67 0.74", "quadrupole_coupling_eQVzz/h_MHz": {"HSE06": 5.73, "DD-PBE0": 5.75, "r²SCAN": 5.56, "PBEsol": 5.46}, "η_in_HSE06": 0.32}, {"nucleus": "²⁹Si", "count": 1, "role": "the one with the most spin in HSE06", "place_Å": "0.76 -2.44 -1.94", "neighbours": "1 O at 1.61 Å and 2 N at 1.70 to 1.72 Å", "spin_on_each_atom": {"HSE06": 0.284, "DD-PBE0": 0.288, "r²SCAN": 0.281, "PBEsol": 0.262}, "spin_in_its_sphere_in_HSE06": {"s": 0.041, "p": 0.093, "d": 0.018}, "isotropic_a_MHz": {"HSE06": -366, "DD-PBE0": -370, "r²SCAN": -380, "PBEsol": -352}, "axial_b_MHz": {"HSE06": -33.4, "DD-PBE0": -34.0, "r²SCAN": -32.7, "PBEsol": -30.1}, "principal_values_in_HSE06_MHz": [-433, -334, -332], "axis_of_b_in_HSE06": "-0.05 0.80 0.60"}, {"nucleus": "²⁹Si", "count": 1, "place_Å": "-0.66 0.55 -1.85", "from_the_nearest_atom_with_the_most_spin_Å": 3.31, "neighbours": "1 O at 1.62 Å and 2 N at 1.71 to 1.73 Å", "spin_on_each_atom": {"HSE06": 0.159, "DD-PBE0": 0.161, "r²SCAN": 0.156, "PBEsol": 0.15}, "spin_in_its_sphere_in_HSE06": {"s": 0.026, "p": 0.051, "d": 0.01}, "isotropic_a_MHz": {"HSE06": -240, "DD-PBE0": -242, "r²SCAN": -247, "PBEsol": -234}, "axial_b_MHz": {"HSE06": -18.7, "DD-PBE0": -19.1, "r²SCAN": -18.2, "PBEsol": -16.9}, "principal_values_in_HSE06_MHz": [-277, -222, -220], "axis_of_b_in_HSE06": "-0.43 0.65 -0.62"}, {"nucleus": "²⁹Si", "count": 1, "place_Å": "0.61 -0.77 -0.01", "from_the_nearest_atom_with_the_most_spin_Å": 2.56, "neighbours": "1 O at 1.63 Å and 1 N at 1.74 Å", "spin_on_each_atom": {"HSE06": 0.227, "DD-PBE0": 0.228, "r²SCAN": 0.226, "PBEsol": 0.224}, "spin_in_its_sphere_in_HSE06": {"s": -0.004, "p": 0.068, "d": 0.026}, "isotropic_a_MHz": {"HSE06": 49.5, "DD-PBE0": 56.8}, "axial_b_MHz": {"HSE06": -27.3, "DD-PBE0": -27.6, "r²SCAN": -27.0, "PBEsol": -25.8}, "principal_values_in_HSE06_MHz": [79.3, 74.3, -5.24], "axis_of_b_in_HSE06": "-0.48 0.84 0.27"}, {"nucleus": "¹⁷O", "count": 1, "place_Å": "2.33 -2.75 -1.80", "from_the_nearest_atom_with_the_most_spin_Å": 1.61, "neighbours": "2 Si at 1.61 to 1.64 Å", "spin_on_each_atom": {"HSE06": 0.069, "DD-PBE0": 0.068, "r²SCAN": 0.07, "PBEsol": 0.071}, "spin_in_its_sphere_in_HSE06": {"s": 0.005, "p": 0.052}, "isotropic_a_MHz": {"HSE06": -38.0, "DD-PBE0": -39.2, "r²SCAN": -41.8, "PBEsol": -32.7}, "core's_part_of_a_in_HSE06_MHz": 8.76, "axial_b_MHz": {"HSE06": -11.5, "DD-PBE0": -11.5, "r²SCAN": -11.8, "PBEsol": -11.3}, "principal_values_in_HSE06_MHz": [-61.0, -27.0, -26.1], "axis_of_b_in_HSE06": "-0.53 0.74 0.41", "quadrupole_coupling_eQVzz/h_MHz": {"HSE06": -4.93, "DD-PBE0": -4.97, "r²SCAN": -4.67, "PBEsol": -4.6}, "η_in_HSE06": 0.28}, {"nucleus": "¹⁷O", "count": 1, "place_Å": "-2.21 0.14 -1.66", "from_the_nearest_atom_with_the_most_spin_Å": 3.94, "neighbours": "2 Si at 1.62 to 1.65 Å", "spin_on_each_atom": {"HSE06": 0.019, "DD-PBE0": 0.019, "r²SCAN": 0.019, "PBEsol": 0.021}, "spin_in_its_sphere_in_HSE06": {"s": 0.003, "p": 0.012}, "isotropic_a_MHz": {"HSE06": -30.0, "DD-PBE0": -30.1, "r²SCAN": -31.5, "PBEsol": -29.6}, "core's_part_of_a_in_HSE06_MHz": 1.5, "axial_b_MHz": {"HSE06": -2.85, "DD-PBE0": -2.86, "r²SCAN": -2.95, "PBEsol": -2.83}, "principal_values_in_HSE06_MHz": [-35.7, -27.4, -26.9], "axis_of_b_in_HSE06": "0.80 -0.25 0.54", "quadrupole_coupling_eQVzz/h_MHz": {"HSE06": -5.57, "DD-PBE0": -5.61, "r²SCAN": -5.32, "PBEsol": -5.24}, "η_in_HSE06": 0.11}, {"nucleus": "²⁹Si", "count": 1, "place_Å": "-0.68 -5.07 -1.99", "from_the_nearest_atom_with_the_most_spin_Å": 3.0, "neighbours": "1 O at 1.62 Å and 3 N at 1.71 to 1.73 Å", "spin_on_each_atom": {"HSE06": 0.007, "DD-PBE0": 0.007, "r²SCAN": 0.007, "PBEsol": 0.007}, "spin_in_its_sphere_in_HSE06": {"s": 0.002, "p": 0.004, "d": 0.001}, "isotropic_a_MHz": {"HSE06": -19.3, "DD-PBE0": -19.1, "r²SCAN": -20.4, "PBEsol": -20.2}, "axial_b_MHz": {"HSE06": -1.6, "DD-PBE0": -1.61, "r²SCAN": -1.62, "PBEsol": -1.55}, "principal_values_in_HSE06_MHz": [-22.5, -17.7, -17.6], "axis_of_b_in_HSE06": "0.12 0.81 0.58"}, {"nucleus": "¹⁴N", "count": 1, "place_Å": "-0.29 2.07 -1.17", "from_the_nearest_atom_with_the_most_spin_Å": 4.7, "neighbours": "3 Si at 1.71 to 1.74 Å", "spin_on_each_atom": {"HSE06": 0.058, "DD-PBE0": 0.057, "r²SCAN": 0.06, "PBEsol": 0.061}, "spin_in_its_sphere_in_HSE06": {"s": 0.005, "p": 0.038}, "isotropic_a_MHz": {"HSE06": 13.6, "DD-PBE0": 14.0, "r²SCAN": 15.4, "PBEsol": 12.1}, "core's_part_of_a_in_HSE06_MHz": -2.82, "axial_b_MHz": {"HSE06": 3.12, "DD-PBE0": 3.09, "r²SCAN": 3.33, "PBEsol": 3.15}, "principal_values_in_HSE06_MHz": [19.9, 10.6, 10.4], "axis_of_b_in_HSE06": "-0.35 0.93 -0.11", "quadrupole_coupling_eQVzz/h_MHz": {"HSE06": -1.94, "DD-PBE0": -1.97, "r²SCAN": -1.81, "PBEsol": -1.77}, "η_in_HSE06": 0.18}], "agreement_between_methods": {"about": "Each is against HSE06. The overlap is 1 − Σ|s − s′|/Σ(|s| + |s′|) over all atoms, and is 1 where their spins are the same. The counts and the mean are over the shells above that have a principal value of 5 MHz or more in HSE06, and the mean is of the changes' sizes, in the principal value whose axis lies nearest to that of HSE06's largest.", "DD-PBE0": {"overlap_of_the_atoms'_spins": 0.99, "shells_with_the_same_sign_of_a": "8 of 8", "same_strongest_shell": true, "mean_change_in_the_largest_principal_value_percent": 2}, "r²SCAN": {"overlap_of_the_atoms'_spins": 0.99, "shells_with_the_same_sign_of_a": "8 of 8", "same_strongest_shell": true, "mean_change_in_the_largest_principal_value_percent": 10}, "PBEsol": {"overlap_of_the_atoms'_spins": 0.97, "shells_with_the_same_sign_of_a": "8 of 8", "same_strongest_shell": true, "mean_change_in_the_largest_principal_value_percent": 12}}, "host_crystal": {"space_group": "Cmc2_1", "primitive_cell_Å": ["0.0000 0.0000 4.8559", "4.4423 2.7505 0.0000", "-4.4423 2.7505 0.0000"], "supercell_matrix": [[-2, 2, 1], [-2, -2, -1], [0, -2, 1]], "nearest_image_Å": 13.5}, "run_times": ["a rough start in PBEsol or PBEsol+U, an HSE06 relaxation, and the couplings in HSE06 and then in the three other methods, in VASP (159 atoms): 5,508 s on 16 vCPUs (AMD EPYC)."]}